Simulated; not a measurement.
{"formula": "Ag3CuCl4", "space_group": "I-42m", "property": "refractive index and optical absorption", "method": {"name": "r²SCAN+rVV10 by independent particles, moved to HSE06's gap, without excitons, local fields, phonons or spin–orbit coupling", "program": "dft", "known_error": "In our tests on 54 crystals with direct gaps over 1.2 eV, it missed the refractive index measured below the gap by 3% on average, while Abbe numbers were about a quarter too high, and absorption near the edge was often only half the measured."}, "notes": ["The onsets share the error of HSE06's gap. In our tests on 80 compounds of Cu or Ag, HSE06 missed the measured gap by 0.35 eV on average, and was usually too narrow.", "The remaining notes are on the crystal's structure and ground state.", "r²SCAN binds monovalent Cu in halides too weakly against divalent Cu and the metal, by 0.3 to 0.5 eV for each Cu atom in our tests against measurement. So it makes the real CuCl, CuBr and CuI unstable, and halides with less Cu too stable.", "r²SCAN+rVV10 puts Cu's and Ag's filled d levels too high, so such a compound's gap is typically 1 to 2 eV too narrow, and can close."], "caution": "Some of these results are doubtful; see the notes after them.", "values": {"refractive_index_at_long_wavelengths": 2.08, "electronic_permittivity": 4.31, "refractive_index_at_589_nm": 2.19, "refractive_index_at_589_nm_by_polarisation": {"across c": 2.24, "along c": 2.1}, "birefringence_at_long_wavelengths": 0.182, "birefringence_at_589_nm": 0.143, "abbe_number": null, "onset_of_direct_absorption_at_1_per_μm_eV": 2.4, "onset_above_band_gap_eV": 0.47, "onset_of_direct_absorption_at_10_per_μm_eV": 4.11, "direct_absorption_at_589_nm_per_μm": 0.28, "efficiency_of_an_ideal_solar_cell_0.5_μm_thick_by_direct_absorption_percent": 12.9}, "structure": {"cell": {"a": 6.698, "c": 7.388}, "sites": [["Ag", "2a", 0, 0, 0], ["Ag", "4d", 0, 0.5, 0.25], ["Cu", "2b", 0, 0, 0.5], ["Cl", "8i", 0.2326, 0.2326, 0.3921]], "relaxed_in": "r²SCAN+rVV10", "starting_structure": "a calculated one from the Alexandria database"}, "ground_state": {"method": "r²SCAN+rVV10", "program": "dft", "energy_above_hull_meV_per_atom": 64, "magnetic_order": "none"}, "notes_on_the_results": {"notes": ["Every transition is moved up by 1.30 eV, which makes the least direct gap 2.09 eV, as in HSE06. The band gap in HSE06 is 1.93 eV, and without phonons nothing is absorbed between the two.", "The transition across r²SCAN+rVV10's least direct gap, at Γ, is weak: its Kane energy 2|p|²/m is 0.18 eV, as a mean over polarisations (0.00 across c and 0.53 along c). The first transition at that point whose mean Kane energy is 1 eV or more lies 2.11 eV higher.", "Direct absorption that is under 1 per μm, but can still matter in a thick piece, begins at the least direct gap of 2.09 eV.", "Some polarisation reaches 1 per μm at 2.11 eV, and at 2.67 eV all of them do, a spread of 0.56 eV. By axis, it is first reached at 2.67 eV across c and 2.11 eV along c. In between, the strongest absorption falls back to 1.5 per μm, at 2.66 eV.", "Up to 9 eV, the mean ε₂, smoothed by 0.1 eV, has a peak of 2.6 at 4.8 eV.", "Light of 589 nm lies above the direct gap, so the index there is the real part of a complex one, which we haven't tested and which can change fast with the wavelength. The mean index rises by 0.0577 from 656 to 486 nm, for an Abbe number of 20.7, which doesn't count, since the crystal absorbs at or near those wavelengths.", "Sunlight (AM1.5G) offers 16.2 mA/cm² above the band gap of 1.93 eV, of which a film 500 nm thick on a mirror, with no reflection at its front, absorbs 8.7 by direct transitions. With only the radiative loss of a perfect absorber with that gap, a film's efficiency would be 12.9%. That is as uncertain as the absorption near the edge.", "The shift exceeds the gap that it corrects, so the strength of the absorption near the edge is uncertain.", "The remaining notes are on the crystal's structure and ground state.", "The crystal's relaxation moved far from the starting structure.", "Another structure of this formula, one from Alexandria in space group Pmn2_1, lies 5 meV per atom below the crystal."]}, "run_times": {"this_property": ["HSE06 single point with band energies (8 atoms, 5×5×5 k-mesh, bands at 4 k-points): 40 s on 16 vCPUs (Intel Xeon).", "r²SCAN+rVV10 single point with independent-particle optics (8 atoms, 192 k-points, 85 bands, k·p interpolation between the k-points): 83 s on 4 vCPUs (Intel Xeon).", "r²SCAN+rVV10 single point with independent-particle optics (8 atoms, 192 k-points, 1 k-point for the optics, 12 empty bands): 49 s on 4 vCPUs (Intel Xeon).", "Together these used 19 vCPU-minutes."]}}